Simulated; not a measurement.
{"formula": "ZnRhF5", "space_group": "C2/c", "property": "point defect", "of": {"defect": "Rh on Zn's site"}, "method": {"name": "DD-RSH-CAM supercell at one k-point, with the atoms held where r²SCAN left them after a search in PBEsol, and corrected for its size", "program": "VASP 6.6.1, with our DFT code for the band gap and the permittivities, and pydefect 0.10.1 for the correction"}, "notes": ["Charges from +3 to −1 were calculated, in a supercell of 70 atoms whose images lie 9.7 Å apart. There, at one mean-value k-point, away from Γ, VASP relaxed 17 defect structures with PBEsol, and then, with r²SCAN, the best at each charge that the defect held. A relaxation stops, often at its first step in the second functional, once it is predicted to gain under 4 meV more in the first or 8 meV in the second, and that gain is counted. One that runs out of steps may have up to 50 meV left. The size correction (after Kumagai and Oba) uses a static permittivity of 5.1 to 12.5 by axis.", "VASP then ran DD-RSH-CAM on four of the defect's structures and on the perfect cell, with the atoms held. Those are the states that were stable in r²SCAN or might become so, with any other spin that lay lowest in PBEsol but that neither of the two could hold, and the hybrid hasn't tested any other charge. The valence-band top is the perfect cell's highest level, moved by r²SCAN's step from its k-point to the true top, and the gap of 6.6 eV is DD-RSH-CAM's by our DFT code. DD-RSH-CAM's share of exact exchange falls from 100% at short range to 31% at long range, which is the inverse of the crystal's electronic permittivity, and is half way between at 0.4 Å. Where a band edge is made of d levels whose shell isn't full, DD-RSH-CAM's gap can be far too wide: by 1 to 3 eV in the monoxides from MnO to NiO (Liu et al., 2020, J. Phys.: Condens. Matter 32, 015502). In our tests it is 0.7 eV too wide in TiO₂, whose shell is empty, and in LiCoO₂, whose cobalt has no moment, it is 6.5 eV where HSE06 gives 4.2.", "Where Rh has a partly filled d or f shell, its levels are less sure, since its structures and spins come from semilocal functionals, and a hybrid too can misplace such a shell. This method has missed carriers that trap themselves on low-spin Co in its oxides, so it may miss one on Rh here, and a level near a band edge may in truth be deeper.", "Each charge's spin was chosen at a k-point that splits degenerate levels, and in PBEsol unless another came close there, so a higher one may be the true one. Only the nearest neighbours are listed, so longer bonds may be left out.", "The remaining notes are on the crystal's structure and ground state.", "In our tests on compounds of Rh, Ir, Pd, Pt or Au with oxygen or a halogen, the gap in r²SCAN was typically 30 to 50% narrower than HSE06's, which may itself be too wide."], "caution": "Some of these results are doubtful; see the notes after them.", "values": {"host_band_gap_eV": 6.64, "stable_charges": null, "transition_levels": [{"charges": "+1/0", "above_valence_band_eV": 3.54, "below_conduction_band_eV": 3.1}, {"charges": "0/-1", "above_valence_band_eV": null, "below_conduction_band_eV": null}]}, "structure": {"cell": {"a": 8.333, "b": 6.293, "c": 7.351, "beta": 114.21}, "sites": [["Zn", "4e", 0, 0.4811, 0.25], ["Rh", "4a", 0, 0, 0], ["F", "4e", 0, 0.1179, 0.25], ["F", "8f", -0.035, 0.3059, 0.5337], ["F", "8f", 0.2482, 0.5662, 0.8546]], "relaxed_in": "r²SCAN", "starting_structure": "a calculated one from the Alexandria database"}, "ground_state": {"method": "r²SCAN", "program": "our DFT code", "energy_above_hull_meV_per_atom": 71, "magnetic_order": "none"}, "notes_on_the_results": {"notes": ["The study in r²SCAN has these doubts. At a charge of −1, but for the move of the conduction-band bottom to HSE06's, electrons are bound hardly more deeply than in the perfect crystal, if at all, and may lie on the host. So that charge isn't counted. Whether a charge more negative than 0 is stable isn't known, since that turns on an energy that this method can't give. The hybrid ran only on its structures, so a level beside a charge of −1 isn't settled here either.", "As the Fermi level rises through the gap, the defect's charge seems to go from +1 to 0, then −1. (+1/0) lies 3.54 eV above the valence-band top and 3.10 eV below the conduction-band bottom. (0/−1) isn't settled, and came out 6.17 eV above the valence-band top and 0.48 eV below the conduction-band bottom.", "Counting from the valence-band top, the study from r²SCAN's energies, in HSE06's gap of 3.2 eV, has (+1/0) at 1.78 eV; (0/−1) at 3.12 eV. That puts (+1/0) 1.44 eV and (0/−1) 0.10 eV below HSE06's conduction-band bottom. Not all of that study's levels are settled.", "At a charge of +1, it has 6 F at 1.97 to 2.09 Å, where Zn had 5 F at 1.91 to 2.29 Å (of which 1 F is now 2.87 Å away), and one F atom has moved 0.8 Å away from the defect's site. At a charge of 0, with one unpaired electron and 90% of the atoms' spin on one Rh, it has 6 F at 1.98 to 2.35 Å, where Zn had 5 F at 1.91 to 2.29 Å. At a charge of −1, with two unpaired electrons and 76% of the atoms' spin on two Rh, it has 6 F at 1.97 to 2.31 Å, where Zn had 5 F at 1.91 to 2.29 Å.", "At a charge of −1, DD-RSH-CAM leaves a force of 2.7 eV/Å, net of any in the perfect cell, on an atom, so that state might gain up to some tenths of an eV by relaxing.", "The remaining notes are on the crystal's structure and ground state.", "The crystal's relaxation moved far from the starting structure."], "on_the_method": {"known_error": "This sort of defect wasn't checked systematically, but donors' levels deeper than 0.1 eV were 0.4 eV from measured ones on average, and anion vacancies' 0.2 eV."}}, "run_times": {"this_property": ["Our DFT code, r²SCAN DFPT permittivity and Born charges with their ground state (14 atoms, 147 k-points, further k-points of its own for the field's response): 83 s on 16 vCPUs (Intel Xeon).", "Our DFT code, RPA@r²SCAN dielectric matrix at one q-point with its ground state (14 atoms, 4 k-points, 733 empty bands, 150 eV screening cutoff): 16 s on 16 vCPUs (Intel Xeon).", "Our DFT code, DD-RSH-CAM single point (14 atoms, 98 k-points): 47 s on 16 vCPUs (AMD EPYC).", "Our DFT code, DD-RSH-CAM's screened stand-in single point with band energies (14 atoms, 98 k-points, bands at 2 k-points): 2.8 min on 16 vCPUs (Intel Xeon).", "Our DFT code, r²SCAN single point (14 atoms, 63 k-points): 5 s on 4 vCPUs (AMD EPYC).", "Our DFT code, HSE06 single point with band energies (14 atoms, 98 k-points, bands at 2 k-points): 72 s on 16 vCPUs (Intel Xeon).", "Our DFT code, r²SCAN single point with band energies (14 atoms, 128 k-points, bands at 4 k-points): 7 s on 4 vCPUs (AMD EPYC).", "Our DFT code, r²SCAN DFPT Γ-point phonons, permittivity and Born charges with their ground state (14 atoms, 147 k-points, further k-points of its own for the field's response): 86 s on 16 vCPUs (Intel Xeon).", "pydefect, finite-size charge corrections, 20 runs: 2 to 4 s each on 4 vCPUs, summing to 51 s.", "Its runs, timed or not, include those on the perfect crystal, and the semilocal search for the defect's structures."]}}